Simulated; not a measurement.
{"title": "Infrared bands before and after a step. First ligand exchange, on hydroxylated monoclinic HfO₂(-111), with 2.3 terminal OH and 2.3 bridging OH per nm²: SiMe₃Cl binds at O–H and loses Cl as HCl", "sort": "first ligand exchange", "process": "Steps of this sort occur in an inhibitor's adsorption for area-selective deposition. These molecules and this surface are one of many combinations that were calculated for comparison, and need not be a working process.", "equation": "O–H* + SiMe₃Cl → O–SiMe₃* + HCl", "notation": "A star marks what is bound to the surface. Me is methyl.", "surface": "hydroxylated monoclinic HfO₂(-111), with 2.3 terminal OH and 2.3 bridging OH per nm²", "molecules": ["SiMe₃Cl, chlorotrimethylsilane", "HCl, hydrogen chloride"], "series": [{"series": "on several surfaces: SiMe₃Cl binds at X–H and loses Cl as HCl", "what_changes": "the surface", "here": "hydroxylated monoclinic HfO₂(-111), with 2.3 terminal OH and 2.3 bridging OH per nm²"}, {"series": "on hydroxylated monoclinic HfO₂(-111), with 2.3 terminal OH and 2.3 bridging OH per nm²: SiMe₃L binds at O–H and loses L as HL", "what_changes": "the ligand L", "here": "Cl"}, {"series": "on hydroxylated monoclinic HfO₂(-111), with 2.3 terminal OH and 2.3 bridging OH per nm²: a precursor of Si binds at O–H and loses Cl as HCl", "what_changes": "the rest of the precursor", "here": "SiMe₃Cl"}], "method": {"structures": "The slab was cut from the bulk crystal, with 3 trilayers, of which the lowest is held. Water was split on it, at places that were sought with the learned potential PET-MAD and ranked in r²SCAN+rVV10. Its back has the same ending, which is held too. The cell has r²SCAN+rVV10's own lattice constants. A terminal OH can lean over to bridge two Hf at almost no change of energy, so an adsorbate can move it. On the like face of ZrO₂ every OH is bridging. A learned potential (or in a few steps a rule) proposed the step's product, and r²SCAN+rVV10 in our DFT code relaxed it and the surface before the step. Lower forms may exist. The periodic cell is 11.87 by 12.09 Å at 114°, with about 10 Å of vacuum along z. For this record each method relaxed all but the 45 held atoms again, in that same cell, by our quasi-Newton optimiser on VASP's forces, to 0.015 eV/Å unless a doubt says otherwise.", "dft": "Plane-wave PAW DFT in VASP 6.6.1, with a cutoff of 520 eV, the Γ point alone, Gaussian smearing of 0.01 eV, a dipole correction, and no spin unless a note says so. A value is r²SCAN+rVV10's unless it names another method.", "vibrations": "Each method's force constants are from central differences of its forces, at ±0.03 Å, or ±0.015 Å for an H on C, N, O, F or another H. Only the atoms whose positions are listed move: the added and the reacting groups, some other groups whose bond to H the step stretches, shortens or turns, and some of the atoms that hold them. The others are held in place, and atoms that a translation of the slab relates share their constants.", "bands": "A band gathers nearby modes with one assignment, and gives their summed intensity and their mean wavenumber, weighted by the intensities of r²SCAN+rVV10's modes. Another method's modes, and those with every moving H replaced by D, are matched by overlap, and left out where that is poor. Modes under 300 cm⁻¹ aren't given, nor the slab's own, nor most that are dark because like groups move out of phase. A band's coupling is the kinetic energy that the held neighbours would have as free masses, as a share of its own. It's stated from 4%, where the band is less sure, and the band is left out from 8%, or from 30% for a ligand's own motion. Some that are given still lie among the slab's own phonons, and would mix with them.", "assignments": "Our code makes the assignments, by each bond's share of the potential energy and the bends' kinetic energies. Shares are rough for bends, and for bonds in a ring or a bridge, so a name with a share under half is unsure too. “On” lists a group's bonded neighbours, and a dash says nothing of a bond's order. Symmetric and antisymmetric compare a bridge's bonds to like atoms, and otherwise the like bonds of the atom that is named first. A skeletal bend changes the directions of the named atom's bonds to heavy atoms. Its share is scaled down above 1100 cm⁻¹, where such motion is mostly recoil. A group is called hydrogen-bonded if its H points towards a C, N, O or F within 2.2 Å, and weakly so within 2.6 Å. Those limits are 2.3 and 2.9 Å for a heavier chalcogen or halogen, and 1.8 and 2.05 Å for a hydride. A force constant is the Cartesian one between the bond's two atoms, along the bond, and not a valence one.", "intensities": "An intensity is the usual double-harmonic one, per mole of cells, for only the named directions of the field. The normal one is from the slope of the whole cell's dipole, so it includes the slab's screening, and is that for a field in the vacuum. That slope is found from the forces in fields of ±0.1 V/Å in PBEsol, and otherwise from the displacements. The in-plane one sums both directions, from PBEsol's Born charges by perturbation theory, with no dipole correction. These are rough on so few k-points, and what their sum misses zero by is taken off the slab's own heavy atoms. ", "anharmonicity": "“With anharmonicity” is an estimate for stretches of H, which takes each bond as a Morse oscillator whose exponent is from DFT's forces at ±0.06 Å, with one exponent for all of a carbon's H. It's rough for hydrogen-bonded groups."}, "known_errors": ["Against 27 measured bands of groups on oxides and nitrides, mostly as powders or films, r²SCAN+rVV10's wavenumbers (with anharmonicity for stretches of H, and otherwise harmonic) are a median 1.5% off, or 27 cm⁻¹, with 11 too high. 25 are within 6%, and the worst is 9% off. Of 24 differences of 20 cm⁻¹ or more between like bands, 19 have the right sign, and their median error is 60%. 2 more measured bands couldn't be matched with a calculated one. 1 hadn't finished, and couldn't turn the verdict. That missed our marks, which were a median of 2.5%, nine in ten within 6%, four signs in five, and differences to 50%.", "Intensities weren't checked on surfaces. In 21 measured bands of 8 small gases, r²SCAN+rVV10's are a median 18% off, and lie between 0.7 and 1.6 times the measured ones, which are themselves unsure by 10 to 20%.", "The former's intensities of over 10 km/mol changed by a median of under 1% (at most 87%).", "The former's intensities of over 10 km/mol changed by a median 3% (at most 25%).", "Wavenumbers are unscaled, and are for this one structure at rest, with its periodic images moving in phase. Overtones, Fermi resonances, line widths, temperature, other conformers and sites, and coupling to groups that are held are all left out."], "before_the_step": {"moving_atoms": "HfH₂O₂", "modes_given": "7 of 15", "bands": [{"assignment": "O–H stretch of OH on Hf", "at": "O121", "modes": 1, "harmonic_per_cm": {"r²SCAN+rVV10": 3809, "rev-vdW-DF2": 3684, "PBEsol": 3704}, "with_anharmonicity_per_cm": 3623, "harmonic_with_D_per_cm": 2772, "bond_Å": {"r²SCAN+rVV10": 0.961, "rev-vdW-DF2": 0.972, "PBEsol": 0.972}, "force_constant_eV_per_Å2": 49.7}, {"assignment": "O–H stretch of hydrogen-bonded OH on two Hf", "at": "O115", "modes": 1, "harmonic_per_cm": {"r²SCAN+rVV10": 3112, "rev-vdW-DF2": 2949, "PBEsol": 2687}, "with_anharmonicity_per_cm": 2813, "harmonic_with_D_per_cm": 2270, "bond_Å": {"r²SCAN+rVV10": 0.997, "rev-vdW-DF2": 1.012, "PBEsol": 1.03}, "force_constant_eV_per_Å2": 34.0, "hydrogen_bond": "1.73 Å from H to O"}, {"assignment": "bend of OH on two Hf", "at": "O115", "modes": 1, "harmonic_per_cm": {"r²SCAN+rVV10": 1088, "rev-vdW-DF2": 1080, "PBEsol": 1147}, "harmonic_with_D_per_cm": 789, "normal_intensity_km_per_mol": {"r²SCAN+rVV10": 0.4, "rev-vdW-DF2": 0.2, "PBEsol": 0.0}}, {"assignment": "bend of OH on two Hf", "at": "O115", "modes": 1, "harmonic_per_cm": {"r²SCAN+rVV10": 943, "rev-vdW-DF2": 947, "PBEsol": 1022}, "harmonic_with_D_per_cm": 686}, {"assignment": "bend of OH on Hf", "at": "O121", "modes": 1, "harmonic_per_cm": {"r²SCAN+rVV10": 689, "rev-vdW-DF2": 679, "PBEsol": 685}, "normal_intensity_km_per_mol": {"r²SCAN+rVV10": 26, "rev-vdW-DF2": 23, "PBEsol": 18}, "in_plane_intensity_km_per_mol": {"PBEsol": 86}}, {"assignment": "Hf–O stretch of OH on Hf", "at": "O121", "share_percent": 75, "mixed_with": "torsion of OH on Hf (19%)", "modes": 1, "harmonic_per_cm": {"r²SCAN+rVV10": 536, "PBEsol": 508}, "normal_intensity_km_per_mol": {"r²SCAN+rVV10": 2.7, "PBEsol": 29}, "bond_Å": {"r²SCAN+rVV10": 2.037, "rev-vdW-DF2": 2.05, "PBEsol": 2.049}, "force_constant_eV_per_Å2": 12.6}, {"assignment": "torsion of OH on Hf", "at": "O121", "share_percent": 62, "mixed_with": "Hf–O stretch of OH on Hf (24%)", "modes": 1, "harmonic_per_cm": {"r²SCAN+rVV10": 533, "PBEsol": 537}, "normal_intensity_km_per_mol": {"r²SCAN+rVV10": 61, "PBEsol": 39}, "in_plane_intensity_km_per_mol": {"PBEsol": 45}}], "strongest_left_out_for_their_coupling": ["antisymmetric Hf–O stretch of OH on two Hf", "symmetric Hf–O stretch of OH on two Hf"], "agreement": "rev-vdW-DF2's wavenumbers lie a mean 2.1% below r²SCAN+rVV10's, and it agrees on the order of 1 of 1 pair of bands 20 to 200 cm⁻¹ apart. PBEsol's wavenumbers lie a mean 1.1% below r²SCAN+rVV10's, and it agrees on the order of 3 of 3 pairs of bands 20 to 200 cm⁻¹ apart.", "positions_Å": "Hf97 -3.62 9.28 13.55; O115 -5.19 6.40 14.84; H118 -4.68 7.15 15.24; O121 -3.91 8.69 15.47; H124 -3.13 8.65 16.02"}, "after_the_step": {"moving_atoms": "HfSiC₃H₁₀O₂", "modes_given": "32 of 51", "bands": [{"assignment": "O–H stretch of hydrogen-bonded OH on two Hf", "at": "O115", "modes": 1, "harmonic_per_cm": {"r²SCAN+rVV10": 3456, "rev-vdW-DF2": 3284, "PBEsol": 3181}, "with_anharmonicity_per_cm": 3224, "harmonic_with_D_per_cm": 2517, "bond_Å": {"r²SCAN+rVV10": 0.98, "rev-vdW-DF2": 0.994, "PBEsol": 1.001}, "force_constant_eV_per_Å2": 41.2, "hydrogen_bond": "1.96 Å from H to O"}, {"assignment": "antisymmetric C–H stretch of CH₃ on Si", "at": "C128 C132 C136", "modes": 6, "harmonic_per_cm": {"r²SCAN+rVV10": 3088, "rev-vdW-DF2": 3001, "PBEsol": 3029}, "range_per_cm": [3055, 3097], "with_anharmonicity_per_cm": 2960, "harmonic_with_D_per_cm": 2283, "normal_intensity_km_per_mol": {"r²SCAN+rVV10": 19, "rev-vdW-DF2": 19, "PBEsol": 10}, "in_plane_intensity_km_per_mol": {"PBEsol": 25}, "bond_Å": {"r²SCAN+rVV10": 1.096, "rev-vdW-DF2": 1.104, "PBEsol": 1.105}, "force_constant_eV_per_Å2": 29.7}, {"assignment": "symmetric C–H stretch of CH₃ on Si", "at": "C128 C132 C136", "modes": 3, "harmonic_per_cm": {"r²SCAN+rVV10": 2994, "rev-vdW-DF2": 2919, "PBEsol": 2932}, "range_per_cm": [2971, 3009], "with_anharmonicity_per_cm": 2867, "harmonic_with_D_per_cm": 2152, "normal_intensity_km_per_mol": {"r²SCAN+rVV10": 1.9, "rev-vdW-DF2": 2.1, "PBEsol": 1.3}, "in_plane_intensity_km_per_mol": {"PBEsol": 6.2}, "bond_Å": {"r²SCAN+rVV10": 1.096, "rev-vdW-DF2": 1.104, "PBEsol": 1.106}, "force_constant_eV_per_Å2": 29.6}, {"assignment": "antisymmetric deformation of CH₃ on Si", "at": "C128 C132 C136", "modes": 6, "harmonic_per_cm": {"r²SCAN+rVV10": 1457, "rev-vdW-DF2": 1416, "PBEsol": 1392}, "range_per_cm": [1438, 1483], "by_field_per_cm": {"normal": 1462, "in_plane": 1455}, "harmonic_with_D_per_cm": 1051, "normal_intensity_km_per_mol": {"r²SCAN+rVV10": 5.9, "rev-vdW-DF2": 6.0, "PBEsol": 7.2}, "in_plane_intensity_km_per_mol": {"PBEsol": 11}}, {"assignment": "umbrella of CH₃ on Si", "at": "C128 C132 C136", "modes": 3, "harmonic_per_cm": {"r²SCAN+rVV10": 1252, "rev-vdW-DF2": 1227, "PBEsol": 1196}, "range_per_cm": [1240, 1269], "by_field_per_cm": {"normal": 1268, "in_plane": 1249}, "harmonic_with_D_per_cm": 998, "normal_intensity_km_per_mol": {"r²SCAN+rVV10": 22, "rev-vdW-DF2": 18, "PBEsol": 23}, "in_plane_intensity_km_per_mol": {"PBEsol": 120}}, {"assignment": "bend of OH on two Hf", "at": "O115", "share_percent": 69, "mixed_with": "Si–O stretch of O on Hf and Si (17%)", "modes": 1, "harmonic_per_cm": {"r²SCAN+rVV10": 984, "rev-vdW-DF2": 975, "PBEsol": 1008}}, {"assignment": "Si–O stretch of O on Hf and Si", "at": "O121", "share_percent": 58, "modes": 1, "harmonic_per_cm": {"r²SCAN+rVV10": 953, "rev-vdW-DF2": 919, "PBEsol": 925}, "harmonic_with_D_per_cm": 949, "bond_Å": {"r²SCAN+rVV10": 1.636, "rev-vdW-DF2": 1.654, "PBEsol": 1.652}, "force_constant_eV_per_Å2": 24.1}, {"assignment": "rock of CH₃ on Si", "at": "C128 C132 C136", "share_percent": 80, "modes": 3, "harmonic_per_cm": {"r²SCAN+rVV10": 854, "rev-vdW-DF2": 835, "PBEsol": 826}, "range_per_cm": [842, 861], "by_field_per_cm": {"normal": 848, "in_plane": 854}, "harmonic_with_D_per_cm": 732, "normal_intensity_km_per_mol": {"r²SCAN+rVV10": 19, "rev-vdW-DF2": 11, "PBEsol": 17}, "in_plane_intensity_km_per_mol": {"PBEsol": 410}}, {"assignment": "rock of CH₃ on Si", "at": "C128 C132 C136", "share_percent": 51, "mixed_with": "bend of OH on two Hf (20%); antisymmetric Si–C stretch of CH₃ on Si (19%)", "modes": 2, "harmonic_per_cm": {"r²SCAN+rVV10": 764, "rev-vdW-DF2": 762, "PBEsol": 775}, "range_per_cm": [737, 769], "by_field_per_cm": {"normal": 755, "in_plane": 764}}, {"assignment": "bend of OH on two Hf", "at": "O115", "share_percent": 48, "mixed_with": "rock of CH₃ on Si (29%)", "modes": 1, "harmonic_per_cm": {"r²SCAN+rVV10": 747, "rev-vdW-DF2": 740}, "harmonic_with_D_per_cm": 555, "normal_intensity_km_per_mol": {"r²SCAN+rVV10": 0.1, "rev-vdW-DF2": 1.8}}, {"assignment": "antisymmetric Si–C stretch of CH₃ on Si", "at": "C128 C132 C136", "share_percent": 52, "mixed_with": "rock of CH₃ on Si (46%)", "modes": 2, "harmonic_per_cm": {"r²SCAN+rVV10": 680, "rev-vdW-DF2": 665, "PBEsol": 659}, "range_per_cm": [676, 691], "harmonic_with_D_per_cm": 554, "normal_intensity_km_per_mol": {"r²SCAN+rVV10": 0.4, "rev-vdW-DF2": 0.5, "PBEsol": 0.0}, "bond_Å": {"r²SCAN+rVV10": 1.87, "rev-vdW-DF2": 1.88, "PBEsol": 1.874}, "force_constant_eV_per_Å2": 14.6}, {"assignment": "rock of CH₃ on Si", "at": "C128 C132 C136", "modes": 1, "harmonic_per_cm": {"r²SCAN+rVV10": 671, "rev-vdW-DF2": 657, "PBEsol": 643}, "harmonic_with_D_per_cm": 504, "normal_intensity_km_per_mol": {"r²SCAN+rVV10": 0.0, "rev-vdW-DF2": 0.0, "PBEsol": 0.0}, "in_plane_intensity_km_per_mol": {"PBEsol": 0.6}}, {"assignment": "symmetric Si–C stretch of CH₃ on Si", "at": "C128 C132 C136", "modes": 1, "harmonic_per_cm": {"r²SCAN+rVV10": 621, "rev-vdW-DF2": 603, "PBEsol": 609}, "harmonic_with_D_per_cm": 546, "normal_intensity_km_per_mol": {"r²SCAN+rVV10": 0.7, "rev-vdW-DF2": 0.3, "PBEsol": 0.6}, "bond_Å": {"r²SCAN+rVV10": 1.872, "rev-vdW-DF2": 1.882, "PBEsol": 1.877}, "force_constant_eV_per_Å2": 14.4}, {"assignment": "Hf–O stretch of O on Hf and Si", "at": "O121", "share_percent": 53, "coupling_percent": 5, "modes": 1, "harmonic_per_cm": {"r²SCAN+rVV10": 426, "rev-vdW-DF2": 408, "PBEsol": 410}, "harmonic_with_D_per_cm": 402, "bond_Å": {"r²SCAN+rVV10": 2.005, "rev-vdW-DF2": 2.013, "PBEsol": 2.013}, "force_constant_eV_per_Å2": 12.3}], "strongest_left_out_for_their_coupling": ["antisymmetric Hf–O stretch of OH on two Hf", "skeletal bend at Si on three C and O", "symmetric Hf–O stretch of OH on two Hf"], "agreement": "rev-vdW-DF2's wavenumbers lie a mean 2.5% below r²SCAN+rVV10's, and it agrees on the order of 18 of 18 pairs of bands 20 to 200 cm⁻¹ apart. PBEsol's wavenumbers lie a mean 2.8% below r²SCAN+rVV10's, and it agrees on the order of 14 of 14 pairs of bands 20 to 200 cm⁻¹ apart.", "positions_Å": "Hf97 -3.62 9.29 13.54; O115 -5.19 6.40 14.85; O121 -3.89 8.90 15.49; H124 -4.67 7.12 15.26; Si127 -4.25 9.64 16.91; C128 -4.40 8.33 18.23; H129 -4.64 8.77 19.20; H130 -5.19 7.61 17.99; H131 -3.46 7.78 18.34; C132 -5.89 10.55 16.73; H133 -6.26 10.92 17.69; H134 -5.77 11.43 16.09; H135 -6.67 9.89 16.34; C136 -2.90 10.86 17.32; H137 -2.85 11.66 16.56; H138 -3.07 11.35 18.29; H139 -1.93 10.36 17.36"}, "difference_spectrum": {"about": "r²SCAN+rVV10's harmonic spectrum of the moving groups alone, after the step less before, for a field along the normal, with Gaussian lines 20 cm⁻¹ wide at half height. These are its largest peaks above 1150 cm⁻¹ that come from the bands given, each as the km/mol of one line of the same height. A band that only shifts makes a loss beside a gain, though one of the two can be too low or too weak to be listed. Gases aren't included. Nor are any groups that were held, whose intensities can change by as much or more, as an adsorbate screens or turns them.", "peaks": [{"per_cm": 3809, "mostly": "O–H stretch of OH on Hf"}, {"per_cm": 3456, "mostly": "O–H stretch of hydrogen-bonded OH on two Hf"}, {"per_cm": 3113, "mostly": "O–H stretch of hydrogen-bonded OH on two Hf"}, {"per_cm": 3087, "mostly": "antisymmetric C–H stretch of CH₃ on Si"}, {"per_cm": 3009, "gain": 1.6, "mostly": "symmetric C–H stretch of CH₃ on Si"}, {"per_cm": 1483, "gain": 2.3, "mostly": "antisymmetric deformation of CH₃ on Si"}, {"per_cm": 1449, "gain": 3.1, "mostly": "antisymmetric deformation of CH₃ on Si"}, {"per_cm": 1268, "gain": 21, "mostly": "umbrella of CH₃ on Si"}], "held_groups": "By PBEsol's forces in fields of ±0.1 V/Å, and with each bond as a local mode, the held bonds' stretches' summed normal intensity goes from 104 to 72 km/mol for 4 O–H."}, "run_times": ["r²SCAN+rVV10 relaxation in VASP, after a rough warm-up in PBEsol, 3 runs (126 to 138 atoms): 1,420 to 7,788 s each on 32 vCPUs (AMD EPYC).", "r²SCAN+rVV10 force constants and dipole derivatives by finite differences in VASP, after a rough warm-up in PBEsol, 8 runs (126 to 138 atoms): 2,308 to 9,129 s each on 32 vCPUs (AMD EPYC).", "rev-vdW-DF2 relaxation in VASP, after a rough warm-up in PBEsol, 3 runs (126 to 138 atoms): 1,130 to 11,230 s each on 16 vCPUs (AMD EPYC).", "rev-vdW-DF2 force constants and dipole derivatives by finite differences in VASP, after a rough warm-up in PBEsol, 6 runs (126 to 138 atoms): 2,540 to 10,587 s each on 16 vCPUs (AMD EPYC).", "PBEsol relaxation in VASP, after a rough warm-up in PBEsol, 3 runs (126 to 138 atoms): 1,282 to 9,622 s each on 16 vCPUs (AMD EPYC).", "PBEsol force constants and dipole derivatives by finite differences in VASP, after a rough warm-up in PBEsol, 6 runs (126 to 138 atoms): 1,707 to 4,633 s each on 16 vCPUs (AMD EPYC).", "PBEsol Born charges by perturbation theory in VASP, after a rough warm-up in PBEsol, 2 runs (126 to 138 atoms): 9,593 to 16,096 s each on 16 vCPUs (AMD EPYC).", "PBEsol forces in two fields along the normal in VASP, after a rough warm-up in PBEsol, 2 runs (126 to 138 atoms): 695 to 792 s each on 16 vCPUs (AMD EPYC)."]}